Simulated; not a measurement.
{"formula": "Zr2Fe2Ir2GaAl", "space_group": "P-4m2", "property": "orbital make-up of the electronic states", "method": {"name": "r²SCAN, with Löwdin's projections of the states", "program": "our DFT code", "known_error": "In our tests on 61 crystals, our DFT code and VASP agreed within 0.05 eV on a centre and 1 point on a share nine times in ten, but another choice of orbitals often changes a share by 10 to 60% of itself, and typically moves a centre by 0.1 eV, or by 0.3 for an early metal's d and 0.7 for a metal's p."}, "notes": ["Our DFT code projects the states on free atoms' orbitals, made orthogonal by Löwdin's method, and our own script averages over energy, so counts and shares are approximate.", "A shell's centre is the mean energy of the middle 80% of its filled states, over all its element's atoms, and its marks are the means around their 10% and 90% points. Its count includes its share of the bonds, so a formally empty shell has one too.", "Energies are from the Fermi level, and states are counted down to −12 eV, or −17 for Zr 4d, Ga 4s, Ga 4p and Al 3p. A shell may have gaps between its marks, so its centre is a mean and needn't be a level. Weight in a distant band can pull a mark far out, and the centre too.", "Densities of states are of both spins, and are converged to about 5%, except beside narrow peaks and in dips. Those at the Fermi level are averaged over about 0.1 eV, so beside a steep edge they take in its tail.", "The rest of the states lies in shells that aren't named, such as most elements' outer s, or in no orbital, as between the atoms. Most metals' empty p shells aren't projected on, so their neighbours' counts and shares take in part of that weight.", "These states are calculated without spin–orbit coupling, which would split Ir 5d.", "The remaining notes are on the crystal's structure and ground state.", "r²SCAN puts the magnetic metals Cr, Fe and Co too low in energy beside many of their compounds, so one that has been made can seem unstable, most of all where that element is among its competing phases.", "r²SCAN can give a metal moments that are too large, or that the real one lacks, and can choose the wrong order."], "values": {"filled_shells": {"Zr 4d": {"electrons_per_atom": 3.2, "centre_eV": -2.86, "lower_mark_eV": -5.7, "upper_mark_eV": -0.7}, "Fe 3d": {"electrons_per_atom": 6.8, "centre_eV": -2.24, "lower_mark_eV": -4.0, "upper_mark_eV": -0.5}, "Ir 5d": {"electrons_per_atom": 8.0, "centre_eV": -3.17, "lower_mark_eV": -4.8, "upper_mark_eV": -1.5}, "Ga 4s": {"electrons_per_atom": 1.2, "centre_eV": -7.37, "lower_mark_eV": -8.8, "upper_mark_eV": -2.6}, "Ga 4p": {"electrons_per_atom": 2.6, "centre_eV": -3.42, "lower_mark_eV": -5.7, "upper_mark_eV": -0.8}, "Al 3p": {"electrons_per_atom": 2.4, "centre_eV": -3.5, "lower_mark_eV": -5.7, "upper_mark_eV": -0.8}}, "states_at_the_fermi_level_per_eV_per_atom": 0.36, "mean_states_per_eV_per_atom_in_ranges_from_the_fermi_level": {"−1.5 to 0 eV": 0.81, "−0.3 to 0 eV": 0.47, "0 to 0.3 eV": 0.31, "0 to 1.5 eV": 0.37}, "shares_at_the_fermi_level_percent": {"Fe 3d": 41, "Ir 5d": 19, "Zr 4d": 14, "Al 3p": 8, "Ga 4p": 6, "Ga 4s": 1, "the rest": 11}, "states_at_the_fermi_level_per_eV_per_atom_of_its_element": {"Zr 4d": 0.21, "Fe 3d": 0.6, "Ir 5d": 0.27, "Ga 4s": 0.023, "Ga 4p": 0.18, "Al 3p": 0.23}}, "structure": {"cell": {"a": 4.458, "c": 6.21}, "sites": [["Zr", "1a", 0, 0, 0], ["Zr", "1c", 0.5, 0.5, 0.5], ["Fe", "2g", 0, 0.5, 0.2518], ["Ir", "2g", 0, 0.5, 0.7421], ["Ga", "1b", 0.5, 0.5, 0], ["Al", "1d", 0, 0, 0.5]], "relaxed_in": "r²SCAN", "starting_structure": "a calculated one from the Open Quantum Materials Database"}, "ground_state": {"method": "r²SCAN", "program": "our DFT code", "energy_above_hull_meV_per_atom": 146, "magnetic_order": "antiferromagnetic"}, "notes_on_the_results": {"notes": ["Within 1.5 eV of the Fermi level the density of states, per eV and atom and averaged over about 0.1 eV, is highest (1.08) at −0.70 eV. Within 1.5 eV of the Fermi level it is lowest (0.18) at +1.25 eV."]}, "run_times": {"this_property": ["Our DFT code, r²SCAN single point with density of states (8 atoms, 384 k-points, 2,475-point k-mesh for the density of states, spin-polarised): 82 s on 16 vCPUs (AMD EPYC)."]}}